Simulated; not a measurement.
{"material": "amorphous SiO₂/largely crystalline HfO₂ with an oxide layer of 75% P and 25% Ga", "family": "dipole layers between amorphous silica and largely crystalline hafnia", "design": {"dopant": "P", "codopant": "Ga", "share": 25}, "added_cations_1e14_per_cm2": {"Ga": 1.81, "P": 5.44}, "method": "Learned potentials made this structure. NEP89 quenched the two films, and PET-MAD relaxed them, and then, with every mass set to 25 u, melted the middle of the stack at 5000 K, held it at 3200 K for 4.5 ps, cooled it to 1400 K in 9 ps and then to 100 K, and relaxed it. r²SCAN at 500 eV (PAW, Γ point, dipole correction) then relaxed it for up to 12 steps, towards 0.12 eV/Å. Atoms tagged 0 stayed where the potentials put them, and those tagged 2 moved as one body. The undoped stacks' and crystalline oxides' values were calculated beforehand in the DFT code, with the same PAW files. A threshold shift is the vacuum step of a blank, which is the same stack with a layer of HfO₂, less this stack's. In trials with P alone, no chain of bonds joined the silica to the hafnia in 3 of 16 cells. The shift of such a cell is that of two separate faces with the oxide between them, and not of a bonded gate stack.", "check_against_measurements": "This method missed its check: for six elements, differences between mean shifts were 0.32 V off, where 0.25 was allowed and predicting no change gives 0.44. That supports a large change's direction, and not its size. The other quantities are unchecked. No measured shift was compared for Ga. No measured shift was compared for P.", "limits": "There is no silicon channel, gate metal or fixed charge, and the layer was put at the interface by hand. The potentials have no explicit long-range electrostatics. PET-MAD's energies favour large dipoles more than r²SCAN's do, so it probably exaggerates differences between layers. The slab's free faces can set its gap. The melt's height is fixed by an assumed volume for each oxide, which the added thickness mostly repeats.", "note": "This is one small glass. Its step scatters from glass to glass by 0.6 to 1.2 V, depending on the layer, so only the mean of many is a prediction. A state's shares are as the DFT code divides it among the atoms, and another division would give other shares.", "zero_of_the_shifts": "The blank only adds HfO₂ to HfO₂, which should shift nothing, yet its vacuum step lies 0.26 ± 0.05 V from that of the stack with no layer, for an unknown cause. So the zero of these shifts is unsure by about that much, and those from the blank were mostly more negative than the measured ones.", "threshold_shift_of_all_cells_V": {"mean": -0.287, "standard_error": 0.1, "cells": 124, "mean_from_the_stack_with_no_layer": -0.021}, "r2SCAN": {"vacuum_step_hafnia_less_silica_eV": 0.252, "slab_gap_eV": 3.696, "highest_filled_state_shares": {"O": 0.94, "Si": 0.0, "Hf": 0.06, "P": 0.0, "Ga": 0.0}, "lowest_empty_state_shares": {"O": 0.62, "Si": 0.15, "Hf": 0.03, "P": 0.03, "Ga": 0.17}, "threshold_shift_V": -1.745, "largest_force_left_eV_per_angstrom": 0.145, "dopants": {"Ga": {"effective_coordination_number": 3.95, "oxygen_bond_angstrom": 1.863, "share_of_its_oxygens_on_Si": 0.0, "share_of_its_oxygens_on_Hf": 0.38}, "P": {"effective_coordination_number": 3.98, "oxygen_bond_angstrom": 1.538, "share_of_its_oxygens_on_Si": 0.0, "share_of_its_oxygens_on_Hf": 0.79}}, "Si_O_Si_bridges": 48, "oxygens_on_one_Si": 0, "O_O_bonds": 0}, "HSE06_on_that_structure": {"vacuum_step_hafnia_less_silica_eV": 0.201, "slab_gap_eV": 4.721}, "structure_from_the_learned_potentials": {"cell_angstrom": [10.5, 10.5, 30.0], "elements": "O Si Si O O Si Si O O Si O O Si O O O O O Si O O O O O O O O O Si O O Si O O O Si Si O O O Si O O O Si O O Si O O Si Si Si O Si O O O O Si O O Si Si Si O Si Si O O O O Hf Hf O Hf Hf O O O Hf Hf O O O O O O O O O O Hf O O O Hf Hf Hf O O O O O O Hf O Hf O O O O O O O O O Hf Hf Hf O O O Hf O O O Hf O O Hf Hf Hf O O Hf O O Hf O O Hf O Hf O P O O O O O O O P O Ga Ga P O O O P O O O O P O O P", "tags": "10001011111010010011000010101010111011110000100001011100011010100010011012111211221212221212222112122111222112121122222121111112121121222211112211111111111111111111111111", "positions_angstrom": [[10.268, 0.073, 10.039], [2.773, 7.508, 6.143], [5.548, 6.995, 6.947], [3.584, 1.217, 7.888], [2.567, 1.425, 10.234], [3.217, 6.475, 8.653], [10.362, 5.041, 10.662], [2.862, 2.89, 12.349], [4.407, 10.108, 10.02], [4.585, 9.823, 11.625], [8.244, 2.532, 9.267], [2.497, 7.604, 7.742], [2.42, 1.393, 11.854], [8.548, 8.969, 5.985], [0.393, 4.509, 6.721], [10.345, 9.01, 12.217], [6.854, 7.806, 7.459], [10.115, 5.268, 9.084], [3.938, 1.066, 9.431], [4.424, 8.239, 11.984], [9.142, 8.653, 8.555], [6.147, 5.694, 6.185], [2.276, 0.732, 5.755], [8.913, 0.657, 7.522], [1.365, 4.505, 10.978], [10.33, 0.14, 5.378], [0.891, 1.0, 12.239], [8.212, 4.478, 7.429], [10.208, 0.027, 11.675], [4.796, 1.503, 5.605], [9.193, 4.043, 11.199], [2.027, 4.667, 6.675], [3.088, 6.828, 10.19], [8.727, 0.368, 12.197], [5.138, 2.088, 9.836], [0.05, 9.358, 8.975], [5.307, 3.695, 9.605], [3.471, 0.253, 12.393], [6.063, 10.338, 12.131], [1.909, 7.616, 12.306], [6.69, 4.342, 6.886], [7.545, 0.778, 5.261], [4.416, 7.71, 5.991], [2.776, 3.269, 6.265], [7.322, 0.638, 11.453], [5.593, 3.934, 8.028], [2.401, 5.958, 5.707], [9.656, 5.201, 7.537], [9.346, 6.672, 6.926], [7.216, 2.241, 11.672], [8.824, 0.057, 5.99], [2.896, 4.288, 11.501], [0.563, 7.804, 11.441], [0.839, 8.274, 9.904], [1.202, 10.078, 6.083], [2.55, 5.073, 8.163], [4.798, 6.534, 8.307], [10.185, 6.453, 11.438], [3.934, 4.251, 10.242], [6.364, 1.635, 6.018], [6.611, 4.316, 10.36], [6.475, 1.238, 7.601], [7.863, 3.317, 10.648], [3.366, 1.736, 6.372], [7.773, 1.135, 8.584], [0.888, 9.844, 7.673], [3.314, 7.064, 11.763], [8.456, 7.984, 7.251], [6.737, 3.186, 5.774], [3.472, 5.556, 12.384], [7.398, 0.208, 9.874], [1.851, 8.677, 5.489], [4.227, 1.657, 20.801], [4.582, 2.202, 24.313], [6.229, 2.145, 20.593], [8.204, 1.218, 20.656], [1.269, 7.058, 20.849], [2.831, 1.054, 24.737], [9.819, 2.18, 21.159], [6.522, 7.118, 14.401], [2.829, 10.12, 23.209], [6.335, 10.118, 23.208], [6.442, 10.108, 21.057], [4.582, 3.455, 22.731], [5.395, 4.402, 15.435], [6.334, 8.745, 24.678], [9.832, 8.744, 24.689], [8.093, 8.707, 22.726], [2.944, 9.036, 17.4], [2.83, 6.306, 24.738], [9.507, 10.181, 21.076], [4.582, 0.731, 22.922], [9.83, 4.864, 23.214], [8.082, 5.983, 22.918], [6.333, 1.053, 24.736], [10.34, 10.384, 15.886], [8.239, 6.092, 20.514], [4.582, 7.453, 24.31], [2.658, 2.47, 18.2], [1.074, 8.707, 22.726], [8.084, 3.457, 22.729], [3.816, 0.927, 18.898], [8.147, 5.014, 18.868], [8.211, 2.533, 19.092], [1.081, 0.734, 22.92], [2.829, 4.866, 23.216], [4.581, 5.98, 22.923], [0.712, 3.394, 20.722], [5.375, 9.128, 19.022], [6.334, 3.495, 24.684], [2.444, 2.417, 20.425], [8.084, 0.734, 22.918], [1.562, 1.413, 16.873], [1.351, 8.885, 19.815], [1.081, 3.456, 22.734], [2.828, 8.746, 24.677], [6.332, 6.305, 24.736], [8.084, 2.201, 24.311], [6.332, 4.867, 23.213], [6.499, 3.746, 19.334], [4.583, 8.705, 22.726], [5.111, 5.888, 18.078], [9.892, 8.231, 17.614], [5.514, 6.298, 16.194], [1.998, 8.853, 15.101], [0.691, 3.15, 18.749], [9.963, 5.021, 21.1], [8.084, 7.453, 24.309], [10.28, 4.923, 17.145], [9.828, 3.493, 24.687], [9.907, 9.215, 19.359], [3.329, 9.335, 19.407], [1.078, 7.454, 24.31], [2.371, 5.135, 20.973], [9.829, 6.301, 24.738], [9.832, 10.115, 23.211], [9.832, 1.05, 24.739], [1.08, 5.981, 22.922], [3.482, 5.532, 19.207], [9.845, 7.449, 20.464], [9.634, 2.175, 16.65], [0.109, 8.36, 15.879], [2.832, 3.496, 24.689], [1.081, 2.2, 24.316], [5.939, 1.938, 15.19], [1.103, 5.605, 17.425], [8.918, 7.864, 14.891], [7.057, 7.59, 16.668], [4.339, 3.649, 19.358], [4.031, 7.515, 15.743], [4.158, 10.01, 15.415], [6.343, 3.153, 17.343], [7.204, 7.819, 20.079], [6.674, 9.217, 19.799], [7.791, 10.042, 19.082], [9.445, 3.467, 18.04], [5.786, 0.172, 15.232], [0.069, 0.991, 16.923], [7.153, 9.563, 15.039], [10.343, 0.443, 18.345], [3.249, 10.368, 21.114], [3.264, 8.848, 15.922], [1.285, 6.655, 16.347], [3.984, 2.647, 16.605], [2.419, 4.694, 17.501], [6.547, 5.016, 20.974], [7.429, 8.027, 15.22], [1.281, 6.199, 18.864], [3.325, 7.37, 20.08], [5.382, 3.042, 16.172]]}, "structure_after_r2SCAN": {"cell_angstrom": [10.5, 10.5, 30.0], "elements": "O Si Si O O Si Si O O Si O O Si O O O O O Si O O O O O O O O O Si O O Si O O O Si Si O O O Si O O O Si O O Si O O Si Si Si O Si O O O O Si O O Si Si Si O Si Si O O O O Hf Hf O Hf Hf O O O Hf Hf O O O O O O O O O O Hf O O O Hf Hf Hf O O O O O O Hf O Hf O O O O O O O O O Hf Hf Hf O O O Hf O O O Hf O O Hf Hf Hf O O Hf O O Hf O O Hf O Hf O P O O O O O O O P O Ga Ga P O O O P O O O O P O O P", "tags": "10001011111010010011000010101010111011110000100001011100011010100010011012111211221212221212222112122111222112121122222121111112121121222211112211111111111111111111111111", "positions_angstrom": [[10.289, 0.095, 10.013], [2.773, 7.508, 6.143], [5.548, 6.995, 6.947], [3.584, 1.217, 7.888], [2.593, 1.404, 10.242], [3.217, 6.475, 8.653], [10.344, 5.025, 10.662], [2.873, 2.894, 12.339], [4.487, 10.133, 10.035], [4.617, 9.809, 11.636], [8.228, 2.529, 9.267], [2.497, 7.604, 7.742], [2.464, 1.389, 11.867], [8.548, 8.969, 5.985], [0.393, 4.509, 6.721], [10.311, 9.016, 12.134], [6.854, 7.806, 7.459], [10.115, 5.268, 9.084], [3.96, 1.073, 9.434], [4.418, 8.229, 11.931], [9.142, 8.653, 8.555], [6.147, 5.694, 6.185], [2.276, 0.732, 5.755], [8.913, 0.657, 7.522], [1.353, 4.521, 10.993], [10.33, 0.14, 5.378], [0.941, 0.974, 12.234], [8.212, 4.478, 7.429], [10.246, 0.045, 11.653], [4.796, 1.503, 5.605], [9.197, 4.002, 11.191], [2.027, 4.667, 6.675], [3.076, 6.826, 10.19], [8.772, 0.434, 12.167], [5.149, 2.104, 9.826], [0.05, 9.358, 8.975], [5.3, 3.711, 9.608], [3.549, 0.276, 12.391], [6.178, 10.221, 12.169], [1.834, 7.553, 12.276], [6.69, 4.342, 6.886], [7.545, 0.778, 5.261], [4.416, 7.71, 5.991], [2.776, 3.269, 6.265], [7.362, 0.648, 11.429], [5.593, 3.934, 8.028], [2.401, 5.958, 5.707], [9.656, 5.201, 7.537], [9.346, 6.672, 6.926], [7.164, 2.232, 11.638], [8.824, 0.057, 5.99], [2.888, 4.292, 11.504], [0.504, 7.785, 11.394], [0.845, 8.262, 9.872], [1.202, 10.078, 6.083], [2.55, 5.073, 8.163], [4.798, 6.534, 8.307], [10.112, 6.454, 11.372], [3.922, 4.254, 10.234], [6.364, 1.635, 6.018], [6.609, 4.331, 10.35], [6.475, 1.238, 7.601], [7.844, 3.323, 10.65], [3.366, 1.736, 6.372], [7.773, 1.135, 8.584], [0.888, 9.844, 7.673], [3.288, 7.06, 11.776], [8.456, 7.984, 7.251], [6.737, 3.186, 5.774], [3.47, 5.555, 12.379], [7.405, 0.19, 9.864], [1.851, 8.677, 5.489], [5.382, 0.719, 20.156], [5.737, 1.243, 23.641], [7.375, 1.19, 19.932], [9.359, 0.266, 19.988], [2.408, 6.111, 20.183], [3.986, 0.094, 24.065], [10.958, 1.259, 20.462], [7.695, 6.174, 13.676], [3.984, 9.16, 22.538], [7.489, 9.158, 22.536], [7.598, 9.143, 20.394], [5.736, 2.496, 22.06], [6.449, 3.559, 14.725], [7.488, 7.786, 24.006], [10.987, 7.785, 24.018], [9.247, 7.748, 22.055], [4.066, 8.143, 16.76], [3.984, 5.347, 24.067], [10.67, 9.243, 20.398], [5.736, -0.229, 22.25], [10.984, 3.905, 22.542], [9.236, 5.023, 22.247], [7.487, 0.094, 24.064], [11.484, 9.504, 15.207], [9.404, 5.144, 19.854], [5.736, 6.493, 23.638], [3.829, 1.551, 17.529], [2.228, 7.747, 22.055], [9.239, 2.498, 22.058], [4.975, 0.01, 18.241], [9.334, 4.046, 18.21], [9.346, 1.552, 18.389], [2.235, -0.226, 22.249], [3.983, 3.906, 22.545], [5.735, 5.02, 22.252], [1.876, 2.457, 20.047], [6.517, 8.168, 18.375], [7.488, 2.535, 24.012], [3.624, 1.517, 19.746], [9.238, -0.226, 22.246], [2.715, 0.509, 16.199], [2.503, 7.959, 19.16], [2.235, 2.496, 22.062], [3.982, 7.786, 24.006], [7.486, 5.345, 24.065], [9.238, 1.241, 23.64], [7.486, 3.907, 22.542], [7.664, 2.776, 18.675], [5.737, 7.746, 22.055], [6.173, 5.12, 17.352], [11.075, 7.328, 16.915], [6.637, 5.452, 15.501], [3.172, 8.007, 14.454], [1.848, 2.243, 18.076], [11.139, 4.101, 20.437], [9.238, 6.493, 23.638], [11.439, 4.018, 16.463], [10.982, 2.533, 24.016], [11.08, 8.291, 18.681], [4.48, 8.4, 18.764], [2.233, 6.494, 23.639], [3.501, 4.198, 20.278], [10.983, 5.342, 24.067], [10.986, 9.155, 22.54], [10.986, 0.09, 24.067], [2.234, 5.022, 22.251], [4.617, 4.631, 18.522], [10.992, 6.508, 19.743], [10.794, 1.289, 15.978], [1.256, 7.476, 15.185], [3.986, 2.536, 24.017], [2.235, 1.24, 23.644], [7.106, 1.121, 14.512], [2.262, 4.703, 16.718], [10.038, 7.035, 14.214], [8.16, 6.784, 15.94], [5.518, 2.771, 18.659], [5.235, 6.746, 15.034], [5.264, 9.255, 14.841], [7.506, 2.407, 16.624], [8.322, 6.837, 19.431], [7.823, 8.247, 19.14], [8.945, 9.054, 18.419], [10.587, 2.568, 17.379], [6.842, -0.638, 14.287], [1.218, 0.101, 16.257], [8.168, 8.66, 14.19], [11.484, -0.464, 17.67], [4.392, 9.442, 20.45], [4.429, 8.037, 15.29], [2.43, 5.746, 15.622], [5.158, 1.756, 15.948], [3.567, 3.783, 16.792], [7.716, 4.053, 20.291], [8.528, 7.165, 14.478], [2.461, 5.32, 18.147], [4.456, 6.438, 19.449], [6.526, 2.209, 15.481]]}, "run_times": ["melt and quench of 2 cells with the learned potential PET-MAD, 64 runs (170 atoms): 2,056 to 5,456 s each on 4 vCPUs (AMD EPYC, Intel Xeon).", "r²SCAN relaxation, 127 runs (170 atoms): 117 to 1,226 s each on 16 vCPUs (AMD EPYC, Intel Xeon).", "HSE06 single point, 4 runs (170 atoms): 515 to 1,251 s each on 16 vCPUs (AMD EPYC, Intel Xeon)."]}